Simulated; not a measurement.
{"formula": "Zr2Rh3Cu4", "space_group": "C2/m", "property": "relaxed structure and formation energy", "method": {"name": "r²SCAN", "program": "dft", "known_error": "On alloys and other crystals with few anions or none in our tests, it missed measured formation enthalpies by 0.05 eV per atom and volumes by 1.5% on average. Its competing phases and elements may have used any of our builds. Put on one zero, their energies agreed within 0.13 meV per atom in nine of ten, but about one magnetic run in fifty ended in another state."}, "notes": ["A learned potential took the relaxation's first steps, and DFT finished it. No distortion of lower symmetry was looked for, except any that an order of spins or orbitals brings, so the crystal may be unstable against one.", "The hull is built from a list of measured and predicted phases of these elements, in the same method. Most of those were relaxed by a learned potential and then loosely by DFT, which in a few left the potential's cell as it was.", "In our tests the cohesive energies of 22 transition metals missed by 0.4 eV per atom on average, and a compound carries its elements' errors in proportion.", "The states at the Fermi level are averaged over about 0.1 eV.", "A label such as Rh1 counts that element's sites, in the structure's order.", "The formation energy is relative to ω-Zr (lower in r²SCAN than its usual form), fcc Rh and fcc Cu.", "Our list of phases has no other structure of this formula, so none was compared."], "values": {"formation_energy_eV_per_atom": -0.403, "energy_above_hull_meV_per_atom": 94, "cohesive_energy_eV_per_atom": 5.21, "band_gap_eV": 0.0, "states_at_fermi_level_per_eV_per_atom": 0.56, "unenhanced_sommerfeld_coefficient_mJ_per_K2_per_mol_of_atoms": 1.32, "density_g_per_cm3": 9.54, "volume_Å3_per_atom": 14.41, "magnetic_order": "none", "dimensions_of_bonding": 3, "is_polar": false, "nearest_neighbours_Å": {"Cu–Cu": 2.61, "Rh–Rh": 2.64, "Zr–Rh": 2.64, "Rh–Cu": 2.66}, "neighbours": {"Zr": "5 Rh (2 at 2.64, 2 at 2.69 and 1 at 2.73 Å) and 7 Cu at 2.74 to 2.82 Å [cuboctahedron]", "Rh1": "4 Zr at 2.69 Å and 8 Cu (2 at 2.75, 2 at 2.77 and 4 at 2.78 Å) [cuboctahedron]", "Rh2": "3 Rh (1 at 2.64 and 2 at 2.92 Å), 3 Zr (2 at 2.64 and 1 at 2.73 Å) and 6 Cu at 2.66 to 2.91 Å [cuboctahedron]", "Cu1": "6 Rh at 2.66 to 2.91 Å, 3 Cu (2 at 2.66 and 1 at 2.72 Å) and 3 Zr (1 at 2.74 and 2 at 2.79 Å) [cuboctahedron]", "Cu2": "4 Cu (2 at 2.61 and 2 at 2.66 Å), 4 Rh (1 at 2.72, 1 at 2.77 and 2 at 2.78 Å) and 4 Zr (1 at 2.76, 1 at 2.81 and 2 at 2.82 Å) [cuboctahedron]"}, "shortest_distances_of_other_pairs_Å": {"Zr–Zr": 3.79}, "lowest_mixture_of_other_formulas": [{"formula": "Zr2Rh3Cu", "space_group": "P-3m1", "share_of_atoms": 0.667, "formation_energy_eV_per_atom": -0.745, "structure_is_by_analogy": true}, {"formula": "Cu", "share_of_atoms": 0.333}], "energy_above_that_mixture_meV_per_atom": 94}, "structure": {"cell": {"a": 9.034, "b": 3.794, "c": 8.212, "beta": 112.87}, "sites": [["Zr", "4i", 0.332, 0, 0.7704], ["Rh", "2a", 0, 0, 0], ["Rh", "4i", 0.342, 0, 0.4419], ["Cu", "4i", 0.0052, 0, 0.6676], ["Cu", "4i", 0.3314, 0, 0.1067]], "relaxed_in": "r²SCAN", "before_relaxation": {"source": "a calculated one from the Alexandria database", "space_group": "C2/m", "cell": {"a": 9.071, "b": 3.851, "c": 8.297, "beta": 112.24}, "sites": [["Zr", "4i", 0.3324, 0, 0.7706], ["Rh", "2a", 0, 0, 0], ["Rh", "4i", 0.3413, 0, 0.4417], ["Cu", "4i", 0.0043, 0, 0.6667], ["Cu", "4i", 0.3312, 0, 0.1066]]}}, "notes_on_the_results": {"notes": ["No lower state came from starting with parallel or opposed spins."]}, "run_times": {"relaxation_and_ground_state": ["The learned potential PET-MAD, first guess at the structure, which DFT may not use (9 atoms): 12 s on 4 vCPUs (AMD EPYC).", "r²SCAN single point, 9 runs (9 atoms): from 13 s (240 k-points, light settings) to 66 s (240 k-points, spin-polarised, light settings) on 4 vCPUs (Intel Xeon), summing to 4.3 min.", "r²SCAN single point, 5 runs: from 17 s (9 atoms, 800 k-points) to 44 s (18 atoms, 160 k-points, spin-polarised, light settings) on 16 vCPUs (Intel Xeon), summing to 2.8 min.", "r²SCAN relaxation (9 atoms, 288 k-points, 6 steps): 11 s on 16 vCPUs (Intel Xeon).", "r²SCAN single point with band energies (9 atoms, 384 k-points, bands at 432 k-points): 14 s on 16 vCPUs (AMD EPYC).", "Together these used 69 vCPU-minutes."]}}